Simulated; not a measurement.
{"formula": "Hf5TaRu6", "space_group": "Immm", "property": "electric field gradients and quadrupole couplings", "method": {"name": "r²SCAN", "program": "dft", "known_error": "In our tests on 74 crystals, 83 quadrupole couplings of various elements lay typically 10% from the measured ones, and within 25% four times in five, though small ones can be far off."}, "notes": ["Spin–orbit coupling is left out, which can move the gradients at and beside Hf and Ta. In our tests it moved some heavy elements' by next to nothing, and Bi's in Bi₂Se₃ by over half."], "caution": "Some of these results are doubtful; see the notes after them.", "structure": {"cell": {"a": 4.548, "b": 6.431, "c": 13.642}, "sites": [["Hf", "2a", 0, 0, 0], ["Hf", "4i", 0, 0, 0.334], ["Hf", "4j", 0.5, 0, 0.1669], ["Ta", "2d", 0.5, 0, 0.5], ["Ru", "4h", 0, 0.2456, 0.5], ["Ru", "8l", 0, 0.2523, 0.1647]], "relaxed_in": "r²SCAN", "starting_structure": "a guess, made by putting other elements into another crystal's structure, and relaxing or resizing it with learned potentials"}, "values": {"sites": null}, "ground_state": {"method": "r²SCAN", "program": "dft", "energy_above_hull_meV_per_atom": 12, "magnetic_order": "none"}, "notes_on_the_results": {"notes": ["The gradients are for atoms at rest. Vzz is the tensor's principal value of largest size, in 10²¹ V/m², and η its asymmetry. C_Q is the size of eQVzz/h, for ¹⁷⁷Hf, which has spin 7/2 and Q = +3370 mb (Stone, IAEA, INDC(NDS)-0833, 2021). A site's number counts its element's sites in the structure's order. None is given as a value, since a gradient at Hf didn't settle.", "At Hf1, Vzz = +1.67 along a and η = 0.07, so ¹⁷⁷Hf has C_Q = 136 MHz and its highest NQR line at 29.1 MHz. A coarser mesh of k-points changes it by 17%.", "The gradient at Hf2 didn't settle, since its Vzz of about −1.01 changes by 0.33 on a coarser mesh of k-points.", "The gradient at Hf3 didn't settle, since its Vzz of about −0.71 changes by 0.32 on a coarser mesh of k-points.", "Vzz at other sites: Ta +1.44, Ru1 −1.02, Ru2 −0.71.", "At another element's site that isn't called unsure, a coarser mesh of k-points may change the gradient by up to a quarter, or by 0.04 × 10²¹ V/m² where it is small."]}, "run_times": {"this_property": ["r²SCAN single point with electric field gradients, 2 runs (12 atoms): 21 s (480 k-points) and 25 s (960 k-points) on 16 vCPUs."]}}